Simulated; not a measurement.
{"formula": "Cu2MgSiTeSe3", "space_group": "Cm", "property": "surface energy and band edges", "of": {"face": "(0 0 1)", "terminations": ["half a plane of Cu, with 2 Se at 1.27 Å beneath it as cut", "half a plane of Cu, with TeSe at 1.40 Å beneath it as cut"]}, "method": {"name": "r²SCAN on a slab, with HSE06 for the band edges that are marked so", "program": "dft", "known_error": "In our tests on ten faces, ionisation energies were on average 0.4 eV off in HSE06 and 0.8 in r²SCAN, and up to 1.1 and 1.7 too low (MgO), and seven faces' affinities 0.3 and 0.4 eV off on average, and up to 0.9 and 1.2; the surface energy is untested."}, "notes": ["The cut leaves half of one plane on each side, and a face that ends in a whole plane can have very different values.", "The cut breaks 8.9 Cu–Se (2.42 to 2.43 Å) and 3.0 Cu–Te (2.55 Å) bonds per nm², for the two new faces together.", "The slab's two sides differ, so its energy and stress are their means, and any pair of numbers is in the order of the terminations.", "The slab is bare and stoichiometric. A learned potential (PET-OMat) chose its cut and starting positions, from which r²SCAN relaxed it, with its middle held. A reconstruction may have been missed.", "The values leave out spin–orbit coupling.", "The remaining notes are on the crystal's structure and ground state.", "r²SCAN puts Cu's and Ag's filled d levels too high, so such a compound's gap is typically 0.6 to 1.1 eV too narrow, and can close."], "caution": "Some of these results are doubtful; see the notes after them.", "values": {"mean_surface_energy_J_per_m2": 0.31, "ionisation_energy_eV": [4.79, 4.73], "electron_affinity_eV": [3.67, 3.61], "ionisation_energy_hse06_eV": [5.28, 5.21], "electron_affinity_hse06_eV": [3.5, 3.43], "mean_tensile_surface_stress_averaged_over_directions_N_per_m": 0.0, "outer_atoms_move_out_from_slab_middle_A": [{"Cu": -1.13}, {"Cu": -1.21}]}, "structure": {"cell": {"a": 8.221, "b": 8.182, "c": 6.846, "beta": 125.95}, "sites": [["Cu", "4b", 0, 0.2374, 0], ["Mg", "2a", 0.4959, 0, 0.4671], ["Si", "2a", 0.9797, 0, 0.4823], ["Te", "2a", 0.3571, 0, 0.7535], ["Se", "2a", 0.885, 0, 0.7397], ["Se", "4b", 0.3611, 0.2746, 0.2292]], "relaxed_in": "r²SCAN", "starting_structure": "a calculated one from the Open Quantum Materials Database", "slab": {"atoms": 32, "thickness_A": 22.2, "surface_cell": {"a": 5.8, "b": 5.8, "gamma": 90.3}}}, "ground_state": {"method": "r²SCAN", "program": "dft", "energy_above_hull_meV_per_atom": 49, "magnetic_order": "none"}, "notes_on_the_results": {"notes": ["Relaxing moves Cu atoms by up to 1.2 Å, so the values are of a face that has rearranged, and may no longer end as it was cut."]}, "run_times": {"this_property": ["The learned potential PET-OMat, first guess at the structure, which DFT may not use (8 atoms): 12 s on 4 vCPUs (AMD EPYC).", "The learned potential PET-OMat, screening and relaxations of candidate slabs, 3 runs (at most 128 atoms): from 57 s (1 face) to 3.0 min (13 faces) on 16 vCPUs (AMD EPYC), summing to 5.0 min.", "r²SCAN single point, 19 runs: from 13 s (32 atoms, 16 k-points, cell with vacuum) to 6.0 min (64 atoms, 48 k-points, cell with vacuum) on 16 vCPUs, summing to 33 min.", "r²SCAN single point, 6 runs: from 14 s (8 atoms, 80 k-points) to 63 s (24 atoms, 16 k-points, cell with vacuum) on 4 vCPUs (Intel Xeon), summing to 3.9 min.", "r²SCAN relaxation in a fixed cell (24 atoms, 9 k-points, cell with vacuum, 4 steps): 34 s on 4 vCPUs (AMD EPYC 9R45).", "r²SCAN relaxation in a fixed cell, 5 runs (cell with vacuum): from 35 s (32 atoms, 9 k-points, 4 steps) to 87 s (48 atoms, 6 k-points, 6 steps) on 16 vCPUs, summing to 4.8 min.", "r²SCAN single point with band energies, 3 runs (cell with vacuum): from 40 s (32 atoms, 16 k-points, bands at 38 k-points) to 3.3 min (64 atoms, 6 k-points, bands at 17 k-points) on 16 vCPUs, summing to 5.1 min.", "r²SCAN single point with band energies, 2 runs (8 atoms, bands at 1 k-point): 10 s (45 k-points) and 14 s (75 k-points) on 4 vCPUs (Intel Xeon).", "HSE06 single point with band energies (8 atoms, 75 k-points, bands at 4 k-points): 34 s on 16 vCPUs (AMD EPYC).", "HSE06 single point, 3 runs (cell with vacuum): from 86 s (24 atoms, 9 k-points) to 2.7 min (48 atoms, 4 k-points) on 16 vCPUs (Intel Xeon), summing to 6.5 min.", "Together these used 15 vCPU-hours.", "These runs were for 5 cuts of its faces together."]}}